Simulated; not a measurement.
{"material": "amorphous SiO₂/largely crystalline HfO₂ with an oxide layer of 50% V and 50% Y", "family": "dipole layers between amorphous silica and largely crystalline hafnia", "design": {"dopant": "V", "codopant": "Y", "share": 50}, "added_cations_1e14_per_cm2": {"V": 3.63, "Y": 3.63}, "method": "Learned potentials made this structure. NEP89 quenched the two films, and PET-MAD relaxed them, and then, with every mass set to 25 u, melted the middle of the stack at 5000 K, held it at 3200 K for 4.5 ps, cooled it to 1400 K in 9 ps and then to 100 K, and relaxed it. r²SCAN in our DFT code at 500 eV (PAW, Γ point, dipole correction) then relaxed it for up to 12 steps, towards 0.12 eV/Å. Atoms tagged 0 stayed where the potentials put them, and those tagged 2 moved as one body. The undoped stacks' and crystalline oxides' values were calculated beforehand in our DFT code, with the same PAW files. A threshold shift is the vacuum step of a blank, which is the same stack with a layer of HfO₂, less this stack's.", "check_against_measurements": {"summary": "This method missed its check against measured shifts twice. At first, against the stack with no layer, only three of La, Al, Y, Mg and Sc had the right sign, where four were asked. The blank was brought in after that, and Ti, Ta, Sr and three lanthanides were tried, the last with Y standing in for them in the melt. Differences between layers were then 0.32 V off (root mean square), where 0.25 was allowed and predicting no change gives 0.44. Against the blank, ten of the 11 shifts were too negative, and two of the three measured as positive weren't reproduced. The most negative shift was about twice the largest reported for it, and for the four new elements with negative measured shifts, differences were no better than predicting none. So the check supports a large change's direction, and not its size. Most measured doses are unknown, and two values are inferred from abstracts. The other elements, and the gap, thickness and energy, are unchecked.", "properties": {"threshold shift": {"bar": "missed, with differences between layers 0.32 V off, where 0.25 was allowed and predicting no change gives 0.44, and two of three measured positive shifts not reproduced", "least_change_taken_as_resolved": "0.75 V"}}}, "limits": "There is no silicon channel, gate metal or fixed charge, and the layer was put at the interface by hand. The potentials have no explicit long-range electrostatics. PET-MAD's energies favour large dipoles more than r²SCAN's do, so it probably exaggerates differences between layers. The slab's free faces can set its gap. The melt's height is fixed by an assumed volume for each oxide, which the added thickness mostly repeats.", "zero_of_the_shifts": "The blank only adds HfO₂ to HfO₂, which should shift nothing, yet its vacuum step lies 0.26 ± 0.05 V from that of the stack with no layer, for an unknown cause. So the zero of these shifts is unsure by about that much, and those from the blank were mostly more negative than the measured ones. This layer's mean shift is negative from the blank and positive from the stack with no layer, so the calculation doesn't show which way it moves a threshold.", "cells": 127, "threshold_shift_V": {"mean": -0.261, "standard_error": 0.068}, "added_thickness_angstrom": {"mean": 3.122, "standard_error": 0.02}, "slab_gap_r2SCAN_plus_HSE06_opening_eV": {"mean": 3.272, "standard_error": 0.05}, "energy_per_cation_from_crystalline_oxide_eV": {"mean": -0.21, "standard_error": 0.029}, "single_cells_shifts_V": [-0.13, -1.36, -1.64, -0.9, -0.11, 0.12, 1.23, 0.31, 0.09, -0.18, -0.61, 0.71, -1.42, -0.11, 0.26, -0.84, -0.75, -1.91, -0.21, -0.58, -1.44, 0.65, -0.61, 0.6, -0.33, 0.78, -1.56, -0.4, 0.03, -0.81, -0.41, -0.53, -0.36, -0.23, 0.13, -0.73, -1.07, 0.73, -0.88, -0.3, -0.78, 0.12, -0.38, -1.04, -0.74, 0.37, 0.19, 0.87, 0.23, -0.18, 0.3, -0.89, 1.12, -0.69, 0.07, -0.38, -0.15, -0.97, 0.31, -1.32, 0.16, -0.17, -0.76, -0.12, -0.85, 0.36, -0.38, 0.16, 0.09, -0.0, -1.3, 0.88, 1.58, -0.44, -1.0, -1.71, 0.01, -0.86, -0.94, -0.68, -0.96, -0.4, 0.73, -1.64, -0.48, -1.66, -0.98, -0.16, 0.83, 0.17, -0.62, 1.61, 2.68, -0.07, -0.44, 0.27, -0.76, -0.12, -0.04, -0.54, 0.39, -1.77, 0.54, 0.73, -0.06, 0.33, -0.36, 1.14, -1.48, -0.26, -0.18, -0.12, -0.21, -0.45, 0.46, -0.94, 0.44, -0.46, -0.36, -0.96, -0.64, -0.92, 0.62, -1.1, -0.33, -0.27, 0.36], "report": "Means over 127 cells, each ± its standard error. Learned potentials melted, quenched and relaxed them, and r²SCAN relaxed their middles further.\nLeft out: 1 because the gap was under 0.2 eV.\nThreshold shift from the blank: −0.26 ± 0.07 V. Single cells scatter by 0.76 V, with quartiles of −0.77, −0.27 and +0.18 V.\nThat is a dipole of −0.10 ± 0.02 D for each added cation, counted positive where the hafnia's side is positive.\nFrom the stack with no layer, the shift would be +0.01 ± 0.07 V. The check against measurements didn't settle which zero is better. The two zeros give opposite signs here.\nFormal ionic charges on the same atoms, with no electronic screening, would give −0.36 ± 0.32 V from the blank.\nIn 4 of the cells, HSE06 at fixed atoms moves the shift by −0.07 ± 0.01 V. That isn't included.\nNo measured shift was compared for V.\nMeasured with Y alone, in other stacks: −0.14 V for 0.1 nm of its oxide, and −0.22 V for 0.7 nm (Zheng et al., IEEE Transactions on Electron Devices, 2022).\nV: effective coordination number 3.9, with V–O bonds of 1.72 Å. Of its oxygens, 18% also bind Si and 53% Hf. Its depths have a standard deviation of 1.8 Å.\nY: effective coordination number 5.2, with Y–O bonds of 2.25 Å. Of its oxygens, 34% also bind Si and 51% Hf. Its depths have a standard deviation of 2.0 Å.\nAgainst the stack with no layer, Si–O–Si bridges change by −0.6 ± 0.2 a cell, and oxygens on just one Si by +1.4 ± 0.3. Against the blank, whose HfO₂ itself opens about two bridges, they change by +1.4 ± 0.2 and −2.7 ± 0.4.\nThickness added to the stack with no layer: +3.12 ± 0.02 Å. The melt was held 3.05 Å taller, by an assumed 42.1 Å³ for each added cation with its oxygen, so this thickness mostly repeats an input.\nGap of the whole slab: 3.27 ± 0.05 eV, against 5.09 in the blank. It is r²SCAN's mean of 2.08 eV, plus the 1.19 eV that HSE06 adds in 4 of the cells.\nIn r²SCAN the highest filled state lies 95% on O, with 39% in the two unmelted outer layers. In r²SCAN the lowest empty state lies 71% on V, 26% on O, with 0% in the two unmelted outer layers. A state's shares are as our DFT code divides it among the atoms, and another division would give other shares.\nEnergy to take in a cation from V₂O₅ (space group 59, relaxed in r²SCAN in VASP) and Y₂O₃ (space group 206, relaxed in r²SCAN in VASP): −0.21 ± 0.03 eV. It includes what the fast quench leaves in the glass.\nr²SCAN's root mean square force on the melted atoms was 0.18 eV/Å before it relaxed them. The largest force left in a cell has a median of 0.10 eV/Å, and is at most 1.77.", "run_times": ["melt and quench of 2 cells with the learned potential PET-MAD, 64 runs (168 atoms): 2,280 to 5,525 s each on 4 vCPUs (AMD EPYC, Intel Xeon).", "r²SCAN relaxation in our DFT code, 128 runs (168 atoms): 89 to 735 s each on 16 vCPUs (AMD EPYC, Intel Xeon).", "HSE06 single point in our DFT code, 4 runs (168 atoms): 454 to 712 s each on 16 vCPUs (AMD EPYC)."]}